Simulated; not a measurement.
{"formula": "K2ReI6", "space_group": "P2_1/c", "property": "lattice thermal conductivity", "of": {"temperature_K": 300}, "method": {"name": "the phonons' Boltzmann equation with three-phonon, four-phonon and isotope scattering but none by spins, and wave-like tunnelling between branches, on forces from r²SCAN+rVV10", "program": "The DFT code, phono3py 4.13 and FourPhonon 1.3, with our own scripts for the force constants", "known_error": "In our test of r²SCAN near 300 K on 7 crystals with such strongly damped phonons, it was typically a factor of 1.4 from the measured value, and mostly too low. None of those was a metal or a magnet, or held hydrogen."}, "notes": ["The conductivity is a mean over directions, for the perfect lattice as it is at 0 K, whether or not that survives to this temperature.", "The force constants were fitted to the forces in 78 randomly displaced supercells, with Born charges found by perturbation theory with PBEsol+U, on the crystal as relaxed in that, with a U of 2.5 eV on Re.", "The forces are those of the antiferromagnetic state that was calculated, at 0 K. Heat that the spins carry is left out, and so is their scattering of phonons. That scattering would lower the lattice's part, above all where the spins are disordered. In our test at 300 K, MnF₂, MnO and MnTe, and NiO and Fe₂O₃ with a U, came out at 0.7 to 1.4 times their measured conductivities, but Cr₂O₃ at 3.4 times.", "The strongest bonds set the cubic forces' share, which says little of a loosely held atom.", "The carriers' medians are weighted by the heat that each mode carries, and that of the free path needn't be the product of the other two. These medians follow whichever modes still carry the heat, so more scattering can raise them.", "Branches are counted from the lowest at each wavevector.", "The phonons' mesh has 405 wavevectors, and a listed mode's share of the heat is that of all its equivalent wavevectors together. The modes nearest Γ also stand for the longer waves that the mesh misses, so their shares, and those of the lowest frequencies, depend on the mesh. The four-phonon rates are sampled at random, so the lifetime and share of a mode that is scattered mostly that way can be far off.", "Tunnelling between branches is in the conductivity, and is left out of the shares of the heat and of the medians.", "An element's sites are numbered in the order in which the structure lists them.", "The heat capacity and the diffusivity too are the vibrations' alone.", "Wavevectors q are in the reciprocal axes of the conventional cell.", "The values leave out spin–orbit coupling.", "The remaining notes are on the crystal's structure and ground state.", "Without a U, the gap in r²SCAN+rVV10 of a compound with moments on an open d shell can be several times too narrow.", "With spin–orbit coupling a gap in r²SCAN+rVV10 is usually too narrow, so it needn't be nearer the real one than the gap without.", "The magnetic orders were compared without spin–orbit coupling, which is strong on Re, and can change which is lowest.", "r²SCAN+rVV10 can choose the wrong magnetic order, or give one to a crystal that really has none."], "caution": "Some of these results are doubtful; see the notes after them.", "structure": {"cell": {"a": 7.733, "b": 7.987, "c": 13.521, "beta": 124.38}, "sites": [["K", "4e", 0.2763, 0.0705, 0.7504], ["Re", "2a", 0, 0, 0], ["I", "4e", 0.1691, 0.5001, 0.7405], ["I", "4e", 0.2215, 0.7146, 0.0296], ["I", "4e", 0.3247, 0.1932, 0.0365]], "relaxed_in": "r²SCAN+rVV10", "starting_structure": "a measured one from the Crystallography Open Database"}, "values": {"conductivity_W_per_m_K": 0.34, "conductivity_by_axis_W_per_m_K": {"a": 0.29, "b": 0.34, "c": 0.33}, "principal_conductivities_W_per_m_K": [0.28, 0.34, 0.42], "isotopically_pure_conductivity_W_per_m_K": 0.35, "conductivity_in_100_nm_grains_W_per_m_K": 0.3, "conductivity_by_axis_within_one_100_nm_grain_W_per_m_K": {"a": 0.26, "b": 0.29, "c": 0.29}, "frequency_below_which_heat_is_carried_in_100_nm_grains_cm-1": {"50%": 17, "90%": 82}, "percent_of_heat_by_the_lowest_three_branches_in_100_nm_grains": 71, "lattice_thermal_diffusivity_mm2_per_s": 0.33, "isochoric_heat_capacity_MJ_per_m3_K": 1.06, "heat_carriers": {"median_free_path_nm": 12, "median_speed_km_per_s": 1.1, "median_lifetime_ps": 9.7, "percent_of_heat_capacity_that_carries_half_the_heat": 0.77}, "frequency_below_which_heat_is_carried_cm-1": {"50%": 16, "90%": 70}, "percent_of_heat_by_frequency_cm-1": {"0 to 20": 66, "20 to 40": 21, "40 to 60": 2, "60 to 80": 2, "80 to 100": 2, "100 to 120": 0, "120 to 140": 1, "140 to 160": 1, "over 160": 5}, "percent_of_heat_by_branch": {"1": 23, "2": 27, "3": 26, "4": 4, "5": 4, "6": 2, "7 to 54": 15}, "modes_that_carry_the_most_heat": [{"branch": 3, "at": "q = (0, 1/9, 0)", "equivalent_wavevectors": 2, "frequency_cm-1": 9, "speed_km_per_s": 1.8, "lifetime_ps": 63, "percent_of_heat": 3.9}, {"branch": 3, "at": "q = (1/9, 1/9, −1/5)", "equivalent_wavevectors": 4, "frequency_cm-1": 14, "speed_km_per_s": 1.9, "lifetime_ps": 17, "percent_of_heat": 2.2}, {"branch": 2, "at": "q = (1/9, 1/9, −1/5)", "equivalent_wavevectors": 4, "frequency_cm-1": 9, "speed_km_per_s": 1.5, "lifetime_ps": 26, "percent_of_heat": 2.1}, {"branch": 3, "at": "q = (1/9, 0, 0)", "equivalent_wavevectors": 2, "frequency_cm-1": 13, "speed_km_per_s": 2.1, "lifetime_ps": 21, "percent_of_heat": 2.1}, {"branch": 3, "at": "q = (1/9, 1/9, 0)", "equivalent_wavevectors": 4, "frequency_cm-1": 16, "speed_km_per_s": 2.1, "lifetime_ps": 13, "percent_of_heat": 2.1}, {"branch": 3, "at": "q = (0, 1/9, 1/5)", "equivalent_wavevectors": 4, "frequency_cm-1": 17, "speed_km_per_s": 2.0, "lifetime_ps": 14, "percent_of_heat": 2.0}, {"branch": 2, "at": "q = (0, 1/9, 0)", "equivalent_wavevectors": 2, "frequency_cm-1": 6, "speed_km_per_s": 1.4, "lifetime_ps": 56, "percent_of_heat": 2.0}, {"branch": 3, "at": "q = (1/9, 0, −1/5)", "equivalent_wavevectors": 2, "frequency_cm-1": 12, "speed_km_per_s": 2.1, "lifetime_ps": 20, "percent_of_heat": 1.8}], "heat_capacity_weighted_anharmonic_linewidth_percent_of_frequency": 6.9, "cubic_forces_at_classical_thermal_displacements_percent_of_harmonic": 24, "four_phonon_percent_of_heat_carrying_phonons_scattering": 18, "tunnelling_percent_of_conductivity": 25}, "ground_state": {"method": "r²SCAN+rVV10", "program": "dft", "energy_above_hull_meV_per_atom": 0, "magnetic_order": "antiferromagnetic"}, "notes_on_the_results": {"notes": ["The direction of the lowest principal value lies 18° from a.", "The conductivity would be 20% higher without four-phonon scattering, and unchanged in the relaxation-time approximation.", "Our own correction for the longest sound waves, which phono3py's mesh samples poorly, gives 11% of the conductivity.", "The grains' walls are taken to scatter every phonon. The conductivity in grains includes 0.09 W/(m K) of tunnelling, which was calculated again with the walls' scattering added to the modes' widths. The values by axis within one grain include tunnelling.", "Tunnelling isn't calculated again for the mean values without four-phonon scattering and with one isotope of each element, but is held at 0.09 W/(m K).", "By the fitted force constants, the lowest optical mode at Γ is 27 cm⁻¹, moving the atoms mostly along a, with 73% of its kinetic energy on I (31% on I2 and 27% on I3) and 23% on Re; and the lowest mode of the waves that double the cell, at q = (1/2, 0, 0), is 13 cm⁻¹, moving the atoms mostly along c, with 73% of its kinetic energy on I (30% on I1 and 23% on I3) and 19% on Re. Under 40 cm⁻¹ the fit can be off by tens of cm⁻¹, and can hide a weak instability. A mode can be low because its atoms are heavy, so these shares needn't show which atom is held most loosely.", "At 300 K its phonons are strongly damped. Heat then also shifts their frequencies, which is left out, and can change the value by a third or more.", "A separate calculation of its harmonic spectrum, by frozen waves, found no imaginary mode at its own wavevectors.", "The remaining notes are on the crystal's structure and ground state.", "The crystal's relaxation began in space group Pc with 18 atoms in the primitive cell, and ended within 0.03 Å of the higher symmetry of space group P2_1/c.", "The ground state's band edges weren't searched for again with spin–orbit coupling, so its gap with that may be too wide."]}, "run_times": {"this_property": ["Drawing of randomly displaced supercells: 1 s on 4 vCPUs (AMD EPYC).", "r²SCAN+rVV10 single point, 82 runs (spin-polarised): from 29 s (54 atoms, 6 k-points) to 5.9 min (90 atoms, 2×2×2 k-mesh) on 16 vCPUs, summing to 1.8 h.", "PBEsol+U single point (18 atoms, 18 k-points, spin-polarised): 48 s on 4 vCPUs (Intel Xeon).", "PBEsol+U relaxation, 2 runs (18 atoms, spin-polarised): 48 s (18 k-points, 6 steps) and 71 s (60 k-points, 2 steps) on 16 vCPUs (Intel Xeon).", "PBEsol+U single point with band energies, 2 runs (18 atoms, 60 k-points, spin-polarised): 44 s (bands at 22 k-points) and 92 s (bands at 62 k-points) on 16 vCPUs (Intel Xeon).", "PBEsol+U DFPT permittivity and Born charges with their ground state (18 atoms, 24 k-points, further k-points of its own for the field's response, spin-polarised): 5.7 min on 16 vCPUs (Intel Xeon).", "phono3py and FourPhonon, phonon Boltzmann transport with three-phonon scattering and randomly sampled four-phonon processes, after a fit of force constants to given forces (18 atoms, 405 three-phonon q-points): 5.5 min on 16 vCPUs (AMD EPYC).", "Together these used 33 vCPU-hours."]}}